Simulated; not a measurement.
{"formula": "La2ZnMnO6", "space_group": "C2/m", "property": "orbital make-up of the electronic states", "method": {"name": "r²SCAN+U (U = 1.7 eV on Mn), with Löwdin's projections of the states", "program": "our DFT code", "known_error": "In our tests on eleven compounds of Cr to Ni, VASP's U, which acts on other orbitals than our DFT code's, gave the d states 1 to 9 points more of the valence edge, in one made the lowest empty state another band's, and moved the d states' centre up by up to 0.4 eV and the anion's p down by up to 0.6 in the five where those were compared, while another choice of orbitals often changes a share by 10 to 60% of itself."}, "notes": ["Our DFT code projects the states on free atoms' orbitals, made orthogonal by Löwdin's method, and our own script averages over energy, so counts and shares are approximate.", "A shell's centre is the mean energy of the middle 80% of its filled states, over all its element's atoms, and its marks are the means around their 10% and 90% points. Its count includes its share of the bonds, so a formally empty shell has one too.", "What a shell has below the lowest energy that is counted, as in the 2s bands of N, O and F, is left out, so its count can be short.", "In our tests against measurement (in arXiv:1505.05245 and arXiv:2007.11150), r²SCAN put the d states of Zn and Cd 1.6 to 3.2 eV too high.", "Energies are from the valence-band top, and states are counted down to −12 eV, or −17 for Zn 3d. A shell may have gaps between its marks, so its centre is a mean and needn't be a level. Weight in a distant band can pull a mark far out, and the centre too.", "The U lowers the filled states of the shell that it acts on and raises the empty ones, so these figures depend on its size.", "The shares of the highest filled and the lowest empty state are means over any states that are degenerate with them. Those within 0.3 eV can differ, since a flatter band nearby can outweigh that state.", "The rest of the states lies in shells that aren't named, such as most elements' outer s, or in no orbital, as between the atoms. Most metals' empty p shells aren't projected on, so their neighbours' counts and shares take in part of that weight.", "The d shell of La is wide enough to take in part of the neighbours' states, so its weight in the filled states can be too high.", "The f shell of La is empty in the free atom, so its count is mixed in from other states, and its weight in the filled states depends much on the projection.", "The remaining notes are on the crystal's structure and ground state.", "In our tests on oxides, the gap in r²SCAN with a U missed measured ones by 0.5 eV on average, and was about as often too wide as too narrow.", "r²SCAN+U can choose the wrong magnetic order, or give one to a crystal that really has none."], "values": {"filled_shells": {"La 5d": {"electrons_per_atom": 1.1, "centre_eV": -2.68, "lower_mark_eV": -5.0, "upper_mark_eV": -0.9}, "La 4f": {"electrons_per_atom": 0.2, "centre_eV": -1.78, "lower_mark_eV": -4.2, "upper_mark_eV": -0.7}, "Zn 3d": {"electrons_per_atom": 9.9, "centre_eV": -4.49, "lower_mark_eV": -5.4, "upper_mark_eV": -1.8}, "Mn 3d": {"electrons_per_atom": 4.8, "centre_eV": -3.62, "lower_mark_eV": -5.3, "upper_mark_eV": -0.9}, "O 2p": {"electrons_per_atom": 4.9, "centre_eV": -2.25, "lower_mark_eV": -5.0, "upper_mark_eV": -0.5}}, "shares_within_0.3_eV_of_the_valence_band_top_percent": {"O 2p": 83, "Zn 3d": 11, "Mn 3d": 2, "La 5d": 1, "La 4f": 1, "the rest": 3}, "shares_within_0.3_eV_of_the_conduction_band_bottom_percent": {"Mn 3d": 52, "O 2p": 31, "La 5d": 2, "La 4f": 2, "Zn 3d": 1, "the rest": 13}, "shares_of_the_highest_filled_state_percent": {"O 2p": 83, "Zn 3d": 15, "the rest": 1}, "shares_of_the_lowest_empty_state_percent": {"Mn 3d": 55, "O 2p": 24, "La 5d": 3, "La 4f": 2, "the rest": 16}}, "structure": {"cell": {"a": 9.515, "b": 5.475, "c": 5.561, "beta": 125.34}, "sites": [["La", "4i", 0.2497, 0, 0.7436], ["Zn", "2a", 0, 0, 0], ["Mn", "2d", 0, 0.5, 0.5], ["O", "4i", 0.2608, 0, 0.185], ["O", "8j", 0.0417, 0.2579, 0.3035]], "relaxed_in": "r²SCAN+U (U = 1.7 eV on Mn)", "starting_structure": "a calculated one from the Alexandria database"}, "ground_state": {"method": "r²SCAN+U", "program": "our DFT code", "energy_above_hull_meV_per_atom": 0, "magnetic_order": "antiferromagnetic"}, "run_times": {"this_property": ["Our DFT code, r²SCAN+U single point with density of states (20 atoms, 108 k-points, 1,008-point k-mesh for the density of states, spin-polarised): 3.1 min on 16 vCPUs (AMD EPYC)."]}}